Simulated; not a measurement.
{"formula": "Pr2Co2Al", "space_group": "Immm", "property": "magnetic moments under pressure", "method": {"name": "r²SCAN, from cells of slightly less and more volume with the shape and atoms relaxed, at 0 K", "program": "our DFT code", "known_error": "In our tests of r²SCAN on three strongly magnetic metals, the net moment's fall with pressure was within 12% of the measured one in two of them, but three times too small in YFe₂, and in 29 crystals whose d ln m/d ln V was 1 or more, another meta-GGA found no magnetic order in half, and typically differed by a factor of two in the rest; none of those tests used our PAW files with 4f in the core."}, "notes": ["The remaining notes are on the crystal's structure and ground state.", "Pr is calculated as trivalent, with its 4f electrons held in the core, so their moment and levels are left out. Its PAW file is pslibrary's, regenerated with an added f projector that was set by agreement with VASP.", "r²SCAN puts the magnetic metals Cr, Fe and Co too low in energy beside many of their compounds, so one that has been made can seem unstable, most of all where that element is among its competing phases.", "r²SCAN can give a metal moments that are too large, or that the real one lacks, and can choose the wrong order."], "caution": "The crystal's structure or ground state is in some doubt; see the notes after the results.", "values": {"log_moment_slope_with_log_volume": 1.49, "hydrostatic_bulk_modulus_GPa": 69.3}, "structure": {"cell": {"a": 4.304, "b": 5.159, "c": 9.452}, "sites": [["Pr", "4i", 0, 0, 0.3082], ["Co", "4g", 0, 0.2659, 0], ["Al", "2b", 0, 0.5, 0.5]], "relaxed_in": "r²SCAN", "starting_structure": "a measured one from the Crystallography Open Database"}, "ground_state": {"method": "r²SCAN", "program": "our DFT code", "energy_above_hull_meV_per_atom": 99, "magnetic_order_without_4f_moments": "ferromagnetic"}, "notes_on_the_results": {"notes": ["With 2% less and more volume (steps of 0.02 in ln V), and the shape and atoms relaxed, in the same magnetic order, the pressure changes by +1.44 and −1.33 GPa, which is a bulk modulus of 69.3 GPa. Each 1% of volume changes a by 0.29%, b by 0.29% and c by 0.42%.", "The integral of the spin density's size, which is 0.84 μB per atom, changes by −3.00% when squeezed and by +2.96% when stretched, so d ln m/d ln V is 1.49. The net moment changes by −0.022 and +0.019 μB per formula unit.", "The remaining notes are on the crystal's structure and ground state.", "Its cell's c ends 8% longer than in the measured structure from which it began, which is beyond the usual error."]}, "run_times": {"this_property": ["Our DFT code, r²SCAN relaxation in a fixed cell, 6 runs (5 atoms, 864 k-points, spin-polarised): from 13 s (2 steps) to 23 s (4 steps) on 16 vCPUs (AMD EPYC), summing to 1.8 min."]}}